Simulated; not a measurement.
{"formula": "CdTe", "space_group": "F-43m", "property": "a dopant's or impurity's charge states, levels and formation energy", "of": {"defect": "interstitial Fe"}, "series": ["Guests between the atoms in CdTe (F-43m)", "Fe between the atoms in different crystals"], "results": {"r²SCAN+rVV10": {"method": {"name": "r²SCAN+rVV10 supercell at one k-point, searched from several starting structures in PBEsol, corrected for its size, and set against HSE06's band edges, with the energies of the states that are stable or nearly so from a larger supercell of 128 atoms", "program": "VASP 6.6.1 for the supercells and the alignment of the band edges, and our DFT code for the host's permittivities, gap in HSE06 and competing phases, with our own scripts for the search, the relaxations and the size correction", "known_error": "As it's run here, against 10 measured levels of interstitials (all in Si or Ge), this method was 0.08 eV off on average, or 7% of the gap (18% at worst), where guessing mid-gap is 27% off. Any that it didn't find in the gap (2) count as at its edge. That passed our mark. The tests of the method as it's run here weren't blind: the calculation, and our rules for which values count, were refined after results on those cases had been seen, though nothing was fitted to them. Formation energies were checked only for 8 interstitial 3d metals in Si, and were 0.43 eV (16%) from measured ones on average, and mostly too low.", "formation_energies": "They are VASP's, all lowered by 0.04 eV, which is our DFT code's difference from it on single points at a charge of +1, each with its own elements. That is because VASP's PAW files here are lighter."}, "values": {"host_band_gap_in_HSE06_eV": 1.57, "stable_charges": [2, 1, 0], "further_charges_may_be_stable": true, "transition_levels": [{"charges": "+2/+1", "above_valence_band_eV": 0.68, "below_conduction_band_eV": 0.89}, {"charges": "+1/0", "above_valence_band_eV": null, "below_conduction_band_eV": null}], "formation_energy_with_fermi_level_at_valence_band_top_eV": {"+3": 0.68, "+2": 0.52, "+1": 1.2, "0": null}, "formation_energy_with_fermi_level_in_mid_gap_eV": 1.99, "growth_for_these_energies": {"favours_the_defect": "most", "chemical_potentials_from_elements_at_0_K_eV": {"Fe": 0.0}, "in_equilibrium_with": ["elemental Fe"]}, "unpaired_electrons": {"+2": 4, "+1": 3}, "capture_of_a_carrier": {"charge_before": 2, "captures": "electron", "zero_phonon_line_eV": 0.89, "relaxation_energy_eV": 0.34, "mean_phonon_energy_meV": null, "huang_rhys_factor": null, "classical_barrier_to_nonradiative_capture_eV": null, "emission_peak_if_radiative_eV": 0.55, "emission_width_at_300_K_eV": null}}, "bader_charges": {"method": "Bader's partition of r²SCAN+rVV10's density in our DFT code, on VASP's structures and spins, in units of e. They are usually much smaller than formal charges.", "by_the_cell's_charge": {"+2": {"guest": 0.79, "nearest_neighbours": [{"element": "Te", "count": 4, "mean_charge": -0.67, "in_the_perfect_crystal": -0.61}]}, "+1": {"guest": 0.5, "nearest_neighbours": [{"element": "Cd", "count": 3, "mean_charge": 0.58, "in_the_perfect_crystal": 0.61}, {"element": "Te", "count": 3, "mean_charge": -0.65, "in_the_perfect_crystal": -0.61}]}}}, "second_code": {"method": "Our DFT code repeated the stable states in r²SCAN+rVV10 as single points on VASP's structures and spins, with its own PAW files and its own energies of the elements. It then searched each for a lower electronic state, with the spin free and the atoms held. The structures, the band edges, any change in a larger supercell and any hydrogen-like estimate are taken from the first calculation, so those aren't checked.", "levels_above_valence_band": {"(+2/+1)": {"VASP_eV": 0.68, "dft_eV": 0.73, "difference_as_percent_of_the_gap": 3.2}}, "formation_energy_from_the_elements_in_mid_gap": {"VASP_eV": 2.02, "dft_eV": 1.99, "difference_as_percent": -1.8}, "search_by_charge": {"+2": "It found no state more than 0.05 eV lower.", "+1": "It found no state more than 0.05 eV lower."}}}, "HSE06": {"method": {"name": "HSE06 supercell at one k-point, with the atoms relaxed from where r²SCAN+rVV10 left them after a search in PBEsol, and also from where the other hybrid did, and corrected for its size, with r²SCAN+rVV10's changes of energy in a larger supercell of 128 atoms", "program": "Our DFT code, after the semilocal runs in VASP 6.6.1, with our own scripts for the search, the relaxations and the size correction", "known_error": "As it's run here, against 9 measured levels of interstitials (all in Si or Ge), this method was 0.13 eV off on average, or 12% of the gap (28% at worst), where guessing mid-gap is 26% off. Any that it didn't find in the gap (2) count as at its edge. That missed our pass mark, since it lacked over a fifth of the levels. It gave no value for 1 more. The tests of the method as it's run here weren't blind: the calculation, and our rules for which values count, were refined after results on those cases had been seen, though nothing was fitted to them."}, "values": {"host_band_gap_eV": 1.58, "stable_charges": [2, 1, 0], "further_charges_may_be_stable": true, "transition_levels": [{"charges": "+2/+1", "above_valence_band_eV": 0.92, "below_conduction_band_eV": 0.66}, {"charges": "+1/0", "above_valence_band_eV": null, "below_conduction_band_eV": null}], "capture_of_a_carrier": {"charge_before": 1, "captures": "hole", "zero_phonon_line_eV": 0.92, "relaxation_energy_eV": 0.67, "classical_barrier_to_nonradiative_capture_eV": 0.02, "emission_peak_if_radiative_eV": null, "emission_width_at_300_K_eV": null}}}, "DD-RSH-CAM": {"method": {"name": "DD-RSH-CAM supercell at one k-point, with the atoms relaxed from where r²SCAN+rVV10 left them after a search in PBEsol, and also from where the other hybrid did, and corrected for its size, with r²SCAN+rVV10's changes of energy in a larger supercell of 128 atoms", "program": "Our DFT code, after the semilocal runs in VASP 6.6.1, with our own scripts for the search, the relaxations and the size correction", "known_error": "As it's run here, against 9 measured levels of interstitials (all in Si or Ge), this method was 0.23 eV off on average, or 20% of the gap (54% at worst), and mostly too high, where guessing mid-gap is 26% off. Any that it didn't find in the gap (2) count as at its edge. That missed our pass mark, since it lacked over a fifth of the levels. It gave no value for 1 more. The tests of the method as it's run here weren't blind: the calculation, and our rules for which values count, were refined after results on those cases had been seen, though nothing was fitted to them."}, "values": {"host_band_gap_eV": 1.96, "stable_charges": [2, 0], "further_charges_may_be_stable": true, "transition_levels": [{"charges": "+2/0", "above_valence_band_eV": null, "below_conduction_band_eV": null}]}}}, "formation_energy_from_the_elements_in_mid_gap": {"about": "The guest comes from its element at 0 K, and any atom that it replaces returns to its own, so no compound limits their chemical potentials. The Fermi level is in the middle of HSE06's gap, and each method has its own lowest charge there. The elements have r²SCAN's structures and magnetic orders in each method, but for weak moments and moves worth under 0.05 eV, and any change that r²SCAN found in a larger supercell is added in each. Unless it's noted otherwise, the r²SCAN and rev-vdW-DF2 values are VASP's, shifted by our DFT code's difference from it on single points in r²SCAN. The HSE06 value comes from the same code and supercells as its levels, with no dispersion forces. The rev-vdW-DF2 value comes from single points in VASP on r²SCAN's structures and spins, at each charge within 0.5 eV of the lowest in r²SCAN. HSE06's and rev-vdW-DF2's formation energies haven't been checked against measurements. The charge in mid-gap is +1 in r²SCAN+rVV10, +2 in HSE06, +1 in rev-vdW-DF2. HSE06's value rests on elemental Fe, and a hybrid is poorly suited to a magnetic metal.", "r²SCAN+rVV10": {"program": "VASP, shifted towards our DFT code", "charge": 1, "energy_eV": 1.99}, "HSE06": {"program": "our DFT code", "charge": 2, "energy_eV": 1.2, "by_charge_with_fermi_level_at_valence_band_top_eV": {"+2": -0.38, "+1": 0.54}}, "rev-vdW-DF2": {"program": "VASP, shifted towards our DFT code", "charge": 1, "energy_eV": 2.29}, "agreement": {"on_the_sign": "they agree", "spread_eV": 1.09, "spread_as_percent_of_the_mean_size": 60}}, "explaining_quantities": {"about": "These are for the first supercell, and the charges that came out stable, except those whose energy is only an estimate. Each functional relaxes from the last one's structure, and stops once it's predicted to gain under 8 meV more (16 in r²SCAN, after its first step), so distances may be a few hundredths of an Å off its own minimum, or still the last one's. One k-point can split bonds that should be equal, by as much as 6% for a soft centre in a narrow gap, and so a splitting of that size doesn't show a real distortion. A guest's move off its site may be false too. Orbitals are Kohn–Sham ones at the supercell's one k-point, which misses the band edges, and count from that functional's own valence-band top with no correction for the cell's charge, so they aren't transition levels. The nearest atoms needn't all be bonded.", "host_band_edges_on_r²SCAN+rVV10's_structure_with_the_mean_potentials_aligned": {"r²SCAN+rVV10": {"valence_band_top_eV": 0.0, "conduction_band_bottom_eV": 1.17}, "HSE06": {"valence_band_top_eV": -0.25, "conduction_band_bottom_eV": 1.32}}, "host_static_permittivity_in_r²SCAN_principal_values": [10.4, 10.4, 10.4], "r²SCAN+rVV10": {"moments_and_shares": "within VASP's atomic spheres", "by_charge": {"+2": {"nearest_atoms_Å": {"Te": [2.74, 2.74, 2.76, 2.79], "Cd": [3.37, 3.37, 3.38, 3.41, 3.42]}, "largest_move_of_a_host_atom_Å": 0.21, "the_cell's_moment_μB": 4, "moment_on_the_guest_μB": 3.38, "highest_filled_orbital": {"eV": 0.07, "percent_on_the_guest": 81}, "lowest_empty_orbital": {"eV": 0.86, "percent_on_the_guest": 90}}, "+1": {"nearest_atoms_Å": {"Te": [2.6, 2.7, 2.76], "Cd": [2.75, 2.98, 3.15]}, "largest_move_of_a_host_atom_Å": 0.2, "the_cell's_moment_μB": 3, "moment_on_the_guest_μB": 2.88, "highest_filled_orbital": {"eV": 0.63, "percent_on_the_guest": 81}, "lowest_empty_orbital": {"eV": 1.99, "percent_on_the_guest": 23}}}}, "HSE06": {"moments_and_shares": "Hirshfeld's and Voronoi's, in our DFT code", "by_charge": {"+2": {"nearest_atoms_Å": {"Te": [2.73, 2.74, 2.76, 2.79], "Cd": [3.37, 3.38, 3.38, 3.41]}, "largest_move_of_a_host_atom_Å": 0.21, "the_cell's_moment_μB": 4, "moment_on_the_guest_μB": 3.58, "highest_filled_orbital": {"eV": -0.15, "percent_on_the_guest": 1}, "lowest_empty_orbital": {"eV": 1.98, "percent_on_the_guest": 70}}, "+1": {"nearest_atoms_Å": {"Te": [2.6, 2.71, 2.77], "Cd": [2.77, 2.99, 3.14]}, "largest_move_of_a_host_atom_Å": 0.19, "the_cell's_moment_μB": 3, "moment_on_the_guest_μB": 2.92, "highest_filled_orbital": {"eV": 0.35, "percent_on_the_guest": 61}, "lowest_empty_orbital": {"eV": 2.47, "percent_on_the_guest": 4}}}}, "DD-RSH-CAM": {"moments_and_shares": "Hirshfeld's and Voronoi's, in our DFT code", "by_charge": {"+2": {"is_settled": false, "nearest_atoms_Å": {"Te": [2.77, 2.77, 2.8, 2.82], "Cd": [3.38, 3.38, 3.39, 3.41, 3.42]}, "largest_move_of_a_host_atom_Å": 0.22, "the_cell's_moment_μB": 4, "moment_on_the_guest_μB": 3.79, "highest_filled_orbital": {"eV": -0.16, "percent_on_the_guest": 0}, "lowest_empty_orbital": {"eV": 2.59, "percent_on_the_guest": 19}}}}}, "structure": {"host": {"relaxed_in": "r²SCAN+rVV10", "relaxed_by": "our DFT code", "cell": {"a": 6.517}, "sites": [["Cd", "4a", 0, 0, 0], ["Te", "4c", 0.25, 0.25, 0.25]], "starting_structure": "a measured one from the Crystallography Open Database"}, "defect_in_r²SCAN+rVV10": {"supercell_vectors_Å": [[9.775, 0.0, -9.775], [0.0, 9.775, -9.775], [9.775, 9.775, 0.0]], "the_16_nearest_atoms_from_the_guest_by_charge_Å": {"+2": [["Te", -1.61, 1.56, 1.57], ["Te", 1.57, 1.56, -1.61], ["Te", 1.55, -1.66, 1.56], ["Te", -1.6, -1.64, -1.59], ["Cd", 3.37, -0.04, -0.03], ["Cd", -0.03, -0.04, 3.37], ["Cd", -0.01, 3.38, -0.02], ["Cd", -0.02, -0.03, -3.41], ["Cd", -3.42, -0.03, -0.01], ["Cd", -0.03, -3.48, -0.02], ["Te", 4.87, 1.58, 1.64], ["Te", 1.64, 4.85, 1.64], ["Te", 1.64, 1.58, 4.88], ["Te", -1.68, 4.85, -1.67], ["Te", 4.87, -1.71, -1.67], ["Te", -1.67, -1.71, 4.88]], "+1": [["Te", 0.93, -1.2, 2.11], ["Te", 0.94, 2.16, -1.32], ["Cd", 2.69, 0.47, 0.33], ["Te", -2.25, -1.07, -1.18], ["Cd", -0.63, -2.89, 0.37], ["Cd", -0.66, 0.53, -3.03], ["Te", -2.33, 2.1, 2.0], ["Cd", -0.76, 0.49, 3.69], ["Cd", -0.73, 3.75, 0.37], ["Cd", -4.03, 0.52, 0.4], ["Te", 4.23, -1.2, -1.28], ["Te", 0.98, -4.45, -1.29], ["Te", 0.95, -1.19, -4.54], ["Cd", 2.59, -2.79, -2.91], ["Te", 4.21, 2.1, 1.98], ["Te", -2.3, -4.43, 2.0]]}}}, "notes": {"on all the methods": ["Charges from +4 to 0 were calculated, in a supercell of 54 atoms whose images lie 13.8 Å apart. There, at one mean-value k-point, away from Γ, VASP relaxed 143 defect structures with PBEsol, and then, with r²SCAN+rVV10, the best at each charge that the defect held. A relaxation stops, often at its first step in the second functional, once it is predicted to gain under 4 meV more in the first or 8 meV in the second (16 after its first step), and that gain is counted. One that runs out of steps may have up to 50 meV left. The size correction (after Kumagai and Oba) uses a static permittivity of 10.4. Of the structures in PBEsol, 96 began from random places, at charges of +3, +2, +1 and 0, and six of these came to no usable end. An earlier best structure at each such charge was also relaxed further in PBEsol, towards a tolerance of 0.2 meV. Where PBEsol left other forms near the best there, the lowest few were relaxed in r²SCAN+rVV10 too. Last, five in PBEsol began from the best structure of a nearby charge. That stage, with its finds carried to nearby charges, lowered the first supercell's own state by 0.05 eV at +1. Since the first supercell's size can decide between close structures, five more of them, at charges of +2 and +1, were relaxed in r²SCAN+rVV10 in a larger one too. No clearly lower state came of that.", "Only its likeliest places and some random ones were calculated, so a lower one may have been missed.", "A guest that takes a host atom's site, and leaves that atom between the others, can count as this defect too, but the search often misses such forms. The values aren't compared with those of the two as separate defects, which may cost less.", "Only the nearest neighbours are listed, so longer bonds may be left out.", "Every value leaves out spin–orbit coupling, which in r²SCAN+rVV10 narrows the host's gap by 0.26 eV (22%).", "The host was relaxed with its symmetry kept. On a coarser k-mesh that both codes took, VASP's gap with the supercell's PAW files differs from our DFT code's in HSE06 by −0.092 eV (−5.8%), and in DD-RSH-CAM by −0.060 eV (−3.1%). The conduction-band bottom is set by our DFT code's gap, so depths below it from VASP's cells would change by as much against VASP's own.", "DD-RSH-CAM's share of exact exchange comes from the electronic permittivity in r²SCAN, and wasn't made self-consistent. Fitted to the screening in the random-phase approximation on r²SCAN's bands, its inverse range is 1.14 Å⁻¹.", "The search can still miss a lower structure. In 91 settled defects of a random sample, twelve further random starting structures at each charge that they held lowered the least energy at some Fermi level by over 0.1 eV in 11, in r²SCAN's first supercell. The median of those falls was 0.4 eV (17% of the gap), and the largest 1.9 eV. Counting unstable charges too, 27 of 424 states fell by over 0.1 eV. This record's search had one more round than was tested there, and how often that still misses a structure wasn't measured.", "At a charge of +1, the search's last stage replaced its earlier state, for a gain of under 0.5 eV. That earlier state could still be the lower in a larger supercell or a hybrid.", "These energies rest on one k-point, even in the larger supercell. ", "To scale any error here, 0.1 eV is 6.3% of this crystal's gap in HSE06. The tests and other runs of ours that the methods' notes cite mostly used earlier builds of the programs."], "on r²SCAN+rVV10": ["Aligned by the mean electrostatic potential, HSE06's valence-band top lies 0.25 eV below r²SCAN+rVV10's, and its conduction-band bottom 0.15 eV above r²SCAN+rVV10's, whose gap is 1.17 eV with the supercell's settings. Unless it is said below, a deep level stays put while those edges move, so its depth changes by that edge's shift.", "With r²SCAN+rVV10, VASP also relaxed the states that are stable or nearly so in a larger supercell, of 128 atoms whose images lie 18.4 Å apart, and corrected them likewise. That changed their energies by −0.08 eV at +3, −0.03 eV at +2 and +0.01 eV at +1. Relaxations with four k-points were also run there, but one of them didn't finish, moved the far atoms too or let a carrier into a band, so these energies are the one k-point's. The results include those changes, while the structures and the relaxation that follows a capture are the first cell's. Any other charge takes the change of the nearest one that was repeated. Counting from the valence-band top, the first cell alone gave (+2/+1) at 0.64 eV; (+1/0) not settled.", "The level (+1/0) isn't given: a further electron may well be held like the one before it, but this method can't show how deeply. It isn't known whether the defect can turn negative.", "At a charge of +2, with four unpaired electrons and 92% of the atoms' spin on one Fe, it has 4 Te at 2.74 to 2.79 Å. At a charge of +1, with three unpaired electrons and 97% of the atoms' spin on one Fe, it has 3 Te at 2.60 to 2.76 Å and 3 Cd at 2.75 to 3.15 Å.", "At a charge of +2 the defect can capture an electron from the conduction-band bottom, which frees 0.89 eV. The atoms then move, by 7.8 amu^½ Å in mass-weighted distance, and give 0.34 eV to phonons, so the emission peaks at 0.55 eV. Of that relaxation, 0.04 eV is the correction for the cell's size, mostly for the ions' polarisation beyond it. The motion and its forces are only those within the cell. Any error in HSE06's gap passes into these energies. So this capture's relaxation probably includes a step from one well to another, which one pair of parabolas doesn't describe, and no phonon energy, Huang–Rhys factor, barrier or width is given. This isn't the light of a transition within Fe's own d or f shells, which wasn't calculated. In our tests of an earlier version of this method in GaN, emission peaks were 0.15 to 0.9 eV too low, or 4 to 26% of its gap. This capture's relaxation rests on one k-point in the first supercell, and has no usable check on more. ", "Where Fe has a partly filled d or f shell, its levels are less sure, since r²SCAN misplaces such a shell.", "These further numbers aren't settled. By r²SCAN+rVV10's own states, at +4, +3, +2, +1 and 0, (+1/0) lies 0.33 eV inside the conduction band.", "These numbers aren't settled, and are only for information. With the Fermi level at the valence-band top, the formation energy came out at 2.76 eV or less at a charge of 0. A bound isn't a run's energy, but that of the next charge with a weakly bound carrier added.", "No formation energy is given at a charge of +4, where the spin that lay lowest in PBEsol had some of its charge in a band, so that the one that was kept may be an excited state.", "The chemical potentials rest on energies at 0 K in r²SCAN+rVV10, by our DFT code, of the elements, the host and any competing phases, each relaxed within its symmetry and searched for lower magnetic states in small cells. Those phases were picked from lists of known and predicted crystals by earlier calculations and learned potentials' estimates, so one may have been missed. Unmeasured cells that seem to be only the host with a little of the guest weren't counted."], "on HSE06": ["Our DFT code then relaxed the perfect cell and seven of the defect's structures in HSE06, on the same lattice but without dispersion forces. The perfect cell's atoms hardly moved. The valence-band top is the perfect cell's highest level, moved by HSE06's step from its k-point to the true top, and the gap of 1.6 eV is HSE06's by our DFT code.", "At each structure's end our DFT code searched for a lower electronic state, with the net spin free. The atoms were held in that search, so it can miss a state that is lower only once they have moved. At a charge of +4 it found a state 1.67 eV lower, with a net moment of 4.0 μB, which isn't counted, since a carrier is in a band or a wide orbital there, which gains too much by exchange with itself in so small a cell.", "At a charge of +1 the defect was also relaxed from the structure and spin that it has in DD-RSH-CAM, which gave no clearly lower state that it holds tightly.", "With r²SCAN+rVV10, VASP also relaxed the states that are stable or nearly so in a larger supercell, of 128 atoms whose images lie 18.4 Å apart, and corrected them likewise. That changed their energies by −0.08 eV at +3, −0.03 eV at +2 and +0.01 eV at +1. Relaxations with four k-points were also run there, but one of them didn't finish, moved the far atoms too or let a carrier into a band, so these energies are the one k-point's. HSE06 wasn't run in that cell, and its energies at those charges are given the same changes. Any other charge takes the change of the nearest one that was repeated.", "As the Fermi level rises through the gap, the defect's charge goes from +2 to +1, then 0. (+2/+1) lies 0.92 eV above the valence-band top and 0.66 eV below the conduction-band bottom. (+1/0) isn't settled: at a charge of 0, a further electron may well be held like the one before it, but this method can't show by how much. It isn't known whether the defect can turn negative.", "Counting from the valence-band top, the study from r²SCAN+rVV10's energies, in the same gap, has (+2/+1) at 0.68 eV; (+1/0) not settled.", "At a charge of +2, with four unpaired electrons and 89% of the atoms' spin on one Fe, it has 4 Te at 2.73 to 2.79 Å. At a charge of +1, with three unpaired electrons and 96% of the atoms' spin on one Fe, it has 3 Te at 2.60 to 2.77 Å and 3 Cd at 2.77 to 3.14 Å.", "The defect's own relaxation in HSE06 gained 0.02 eV at +4, 0.01 eV at +3, 0.01 eV at +2, 0.01 eV at +1 and 0.20 eV at 0.", "At a charge of +1 the defect can capture a hole from the valence-band top, which frees 0.92 eV. The atoms then move, by 7.7 amu^½ Å in mass-weighted distance, and give 0.67 eV to phonons, so the emission peaks at 0.25 eV. Of that relaxation, 0.14 eV is the correction for the cell's size, mostly for the ions' polarisation beyond it. The motion and its forces are only those within the cell. By the forces that set off that motion, the phonons' mean energy is 11 meV, and so the Huang–Rhys factor is 58. That makes the band 0.21 eV wide at half its height in the cold, and 0.44 eV at 300 K. The two states' parabolas cross 0.02 eV up, which is the classical barrier to capture without light. Any error in HSE06's gap passes into these energies. Stiff modes rule the phonons' mean energy, so the Huang–Rhys factor is a lower bound. This isn't the light of a transition within Fe's own d or f shells, which wasn't calculated. By these energies so much of what the capture frees goes to phonons that it would hardly give light, so its peak and width are only for information. This hybrid's light, as it's calculated here, wasn't checked against measurement. This capture's relaxation rests on one k-point in the first supercell, and has no usable check on more. ", "Where Fe has a partly filled d or f shell, its levels are less sure, since its starting structures and spins come from semilocal functionals, and a hybrid too can misplace such a shell.", "These further numbers aren't settled. By HSE06's own states, at +4, +3, +2, +1 and 0, (+1/0) lies 0.64 eV inside the conduction band. The energy of so spread an electron depends on the cell. At its one k-point, the perfect crystal's lowest empty level lies 0.98 eV above the conduction-band bottom, and the electron gains up to 0.07 eV by exchange with itself."], "on DD-RSH-CAM": ["Our DFT code then relaxed the perfect cell and seven of the defect's structures in DD-RSH-CAM, on the same lattice but without dispersion forces. The perfect cell's atoms hardly moved. The valence-band top is the perfect cell's highest level, moved by DD-RSH-CAM's step from its k-point to the true top, and the gap of 2.0 eV is DD-RSH-CAM's by our DFT code. DD-RSH-CAM's share of exact exchange falls from 100% at short range to 13% at long range, which is the inverse of the crystal's electronic permittivity, and is half way between at 0.4 Å.", "At each structure's end our DFT code searched for a lower electronic state, with the net spin free. The atoms were held in that search, so it can miss a state that is lower only once they have moved. At a charge of +3 it found a state 0.05 eV lower, with a net moment of 3.0 μB, which isn't counted, since a carrier is in a band or a wide orbital there, which gains too much by exchange with itself in so small a cell.", "At a charge of +1 the defect was also relaxed from the structure and spin that it has in HSE06, which gave no clearly lower state that it holds tightly.", "With r²SCAN+rVV10, VASP also relaxed the states that are stable or nearly so in a larger supercell, of 128 atoms whose images lie 18.4 Å apart, and corrected them likewise. That changed their energies by −0.08 eV at +3, −0.03 eV at +2 and +0.01 eV at +1. Relaxations with four k-points were also run there, but one of them didn't finish, moved the far atoms too or let a carrier into a band, so these energies are the one k-point's. DD-RSH-CAM wasn't run in that cell, and its energies at those charges are given the same changes. Any other charge takes the change of the nearest one that was repeated.", "As the Fermi level rises through the gap, the defect's charge goes from +2 to 0. (+2/0) isn't settled: at a charge of 0, a further electron may well be held like the one before it, but this method can't show by how much. It isn't known whether the defect can turn negative.", "Counting from the valence-band top, the study from r²SCAN+rVV10's energies, in HSE06's gap of 1.6 eV, has (+2/+1) at 0.68 eV; (+1/0) not settled. That puts (+2/+1) 0.89 eV below HSE06's conduction-band bottom.", "At a charge of +2, with four unpaired electrons and 95% of the atoms' spin on one Fe, it has 4 Te at 2.77 to 2.82 Å and 2 Cd at 3.38 Å. At a charge of +1, with three unpaired electrons and 97% of the atoms' spin on one Fe, it has 4 Te at 2.70 to 3.05 Å and 1 Cd at 2.83 Å.", "In DD-RSH-CAM some of the charge is in a band at a charge of +4, so that state is left out.", "The defect's own relaxation in DD-RSH-CAM gained 0.01 eV at +3, 0.02 eV at +2, 0.07 eV at +1 and 0.38 eV at 0.", "Where Fe has a partly filled d or f shell, its levels are less sure, since its starting structures and spins come from semilocal functionals, and a hybrid too can misplace such a shell.", "These further numbers aren't settled. By DD-RSH-CAM's own states, at +4, +3, +2, +1 and 0, (+1/0) lies 0.58 eV inside the conduction band. The energy of so spread an electron depends on the cell. At its one k-point, the perfect crystal's lowest empty level lies 0.98 eV above the conduction-band bottom, and the electron gains up to 0.20 eV by exchange with itself."]}, "run_times": ["HSE06 single point, with a search for lower states, in our DFT code (54 atoms): 19 s on one H200.", "HSE06 relaxation, with a search for lower states, in our DFT code (54 atoms): 11 s on one H200.", "HSE06 band edges of the host in our DFT code (2 atoms): 11 s on 16 vCPUs (AMD EPYC).", "HSE06 relaxation, with a search for lower states, in our DFT code, 9 runs (54 to 55 atoms): 426 to 9,940 s each on 8 vCPUs (AMD EPYC, Intel Xeon).", "DD-RSH-CAM single point, with a search for lower states, in our DFT code (54 atoms): 24 s on one H100.", "DD-RSH-CAM relaxation, with a search for lower states, in our DFT code (54 atoms): 15 s on one H200.", "DD-RSH-CAM band edges of the host in our DFT code (2 atoms): 12 s on 16 vCPUs (AMD EPYC).", "DD-RSH-CAM relaxation, with a search for lower states, in our DFT code, 8 runs (54 to 55 atoms): 597 to 14,950 s each on 8 vCPUs (AMD EPYC, Intel Xeon).", "HSE06 single point, with a search for lower states, in our DFT code (55 atoms): 1,591 s on 8 vCPUs (AMD EPYC).", "HSE06 single point of a reference in our DFT code (1 atoms): 43 s on 8 vCPUs (AMD EPYC).", "r²SCAN+rVV10 single point, with a search for lower states, in our DFT code, 3 runs (54 to 55 atoms): 105 to 508 s each on 8 vCPUs (AMD EPYC).", "r²SCAN+rVV10 single point of a reference in our DFT code (1 atoms): 4 s on 8 vCPUs (AMD EPYC)."]}